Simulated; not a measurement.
{"formula": "KTl2SbCl6", "space_group": "R3", "property": "refractive index and optical absorption", "method": {"name": "r²SCAN+rVV10 by independent particles, moved to HSE06's gap, without excitons, local fields, phonons or spin–orbit coupling", "program": "dft", "known_error": "In our tests on 54 crystals with direct gaps over 1.2 eV, it missed the refractive index measured below the gap by 3% on average, while Abbe numbers were about a quarter too high, and absorption near the edge was often only half the measured."}, "notes": ["If p, d or f levels of Tl and Sb form a band edge, spin–orbit coupling mixes them, which can brighten a weak or forbidden transition, though not one that parity forbids, and can shrink the spread between polarisations.", "The onsets share the error of HSE06's gap. In our tests on ten halides of Tl or Pb, HSE06 without spin–orbit coupling missed the measured gap by 0.3 eV on average, either way.", "In our tests on five halides of Tl or Pb, HSE06's gap with the coupling was 0.4 to 1.0 eV narrower than the measured one.", "Coordinates of k are in the reciprocal axes of the conventional cell.", "The remaining notes are on the crystal's structure and ground state.", "Without spin–orbit coupling, the gap in r²SCAN+rVV10 of a halide of Tl or Pb is typically about 10% too narrow.", "With spin–orbit coupling a gap in r²SCAN+rVV10 is usually too narrow, so it needn't be nearer the real one than the gap without."], "caution": "Some of these results are doubtful; see the notes after them.", "values": {"refractive_index_at_long_wavelengths": 1.96, "electronic_permittivity": 3.83, "refractive_index_at_589_nm": 2.03, "refractive_index_at_589_nm_by_polarisation": {"across c": 2.04, "along c": 2.0}, "birefringence_at_long_wavelengths": 0.043, "birefringence_at_589_nm": 0.047, "abbe_number": 19, "onset_of_direct_absorption_at_1_per_μm_eV": 3.96, "onset_above_band_gap_eV": 0.05, "onset_of_direct_absorption_at_10_per_μm_eV": 4.35, "direct_absorption_at_589_nm_per_μm": 0, "efficiency_of_an_ideal_solar_cell_0.5_μm_thick_by_direct_absorption_percent": 0.0}, "structure": {"cell": {"a": 7.883, "c": 17.391}, "sites": [["K", "3a", 0, 0, 0], ["Tl", "3a", 0, 0, 0.2358], ["Tl", "3a", 0, 0, 0.7524], ["Sb", "3a", 0, 0, 0.5142], ["Cl", "9b", 0.033, 0.761, 0.6066], ["Cl", "9b", 0.0643, 0.3308, 0.1079]], "relaxed_in": "r²SCAN+rVV10", "starting_structure": "a calculated one from the Alexandria database"}, "ground_state": {"method": "r²SCAN+rVV10", "program": "dft", "energy_above_hull_meV_per_atom": 47, "magnetic_order": "none"}, "notes_on_the_results": {"notes": ["Every transition is moved up by 0.57 eV, which makes the least direct gap 3.91 eV, as in HSE06. That is also its band gap.", "The transition across r²SCAN+rVV10's least direct gap, at the zone-boundary point k = (0, 0, 1.5), is weak: its Kane energy 2|p|²/m is 0.41 eV, as a mean over polarisations (0.00 across c and 1.2 along c). The first transition at that point whose mean Kane energy is 1 eV or more lies 0.94 eV higher.", "Some polarisation reaches 1 per μm at 3.91 eV, and at 4.24 eV all of them do, a spread of 0.33 eV. By axis, it is first reached at 4.24 eV across c and 3.91 eV along c.", "Up to 11 eV, the mean ε₂, smoothed by 0.1 eV, has peaks of 4.4 at 4.8 eV and 8.3 at 6.6 eV.", "Spin–orbit coupling, which is left out, narrows the least direct gap by 0.16 eV, and may move the onsets by as much.", "The remaining notes are on the crystal's structure and ground state.", "The crystal's relaxation moved far from the starting structure."]}, "run_times": {"this_property": ["HSE06 single point with band energies (10 atoms, 3×3×3 k-mesh, bands at 3 k-points): 45 s on 16 vCPUs (Intel Xeon).", "r²SCAN+rVV10 single point with independent-particle optics (10 atoms, 4×4×4 k-mesh, 101 bands, k·p interpolation between the k-points): 40 s on 4 vCPUs (Intel Xeon).", "r²SCAN+rVV10 single point with independent-particle optics (10 atoms, 4×4×4 k-mesh, 1 k-point for the optics, 23 empty bands): 35 s on 4 vCPUs (Intel Xeon).", "Together these used 17 vCPU-minutes."]}}